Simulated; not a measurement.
{"formula": "Rh5Zn", "space_group": "Cmmm", "property": "magnetic ground state among collinear orders", "method": {"name": "r²SCAN", "program": "dft", "known_error": "On metals with no moment on V to Ni or in an f shell in our tests, it told rightly whether a magnet has a net moment or is an antiferromagnet in 4 of 7, gave moments to 7 of 18 that have no magnetic order, and made weak magnets' moments several times too large. Its competing phases and elements may have used any of our builds. Put on one zero, their energies agreed within 0.13 meV per atom in nine of ten, but about one magnetic run in fifty ended in another state."}, "notes": ["The moments are spins alone, and a site's is that within a sphere whose radius is about 0.4 of its atom's shortest bond.", "A label such as Rh2 counts that element's sites, in the structure's order.", "The polarisation is averaged over about 0.1 eV."], "caution": "Some of these results are doubtful; see the notes after them.", "structure": {"cell": {"a": 3.796, "b": 11.463, "c": 3.779}, "sites": [["Rh", "2a", 0, 0, 0], ["Rh", "4i", 0, 0.334, 0], ["Rh", "4j", 0, 0.1694, 0.5], ["Zn", "2c", 0.5, 0, 0.5]], "relaxed_in": "r²SCAN", "starting_structure": "a calculated one from the Alexandria database"}, "values": {"magnetic_order": "ferromagnetic", "kind_of_order_is_decided_in_this_method": false, "net_moment_μB_per_formula_unit": 0.52, "magnetisation_T": 0.073, "site_moments_μB": {"Rh2": 0.1, "Rh3": 0.16}, "spin_polarisation_at_fermi_level_percent": 0, "list_of_orders": [{"order": "parallel spins (0.1 μB on Rh)", "energy_meV_per_magnetic_atom": 0}, {"order": "no moments", "energy_meV_per_magnetic_atom": 0.1}]}, "ground_state": {"method": "r²SCAN", "program": "dft", "energy_above_hull_meV_per_atom": 59}, "notes_on_the_results": {"notes": ["By their coarse meshes of k-points, the list's energies can be several meV off.", "The magnetic order is undecided, since the lowest states are too close to rank with confidence. One of them has no moments, and the values are for another. DFT often gives a metal weak moments that the real one lacks, so this one's may not be real.", "This is the lowest state found from eight collinear starts. The list's distances and energies, per magnetic atom, are from rougher runs with fewer k-points, on the structure relaxed from parallel spins. With the full k-points, and relaxed only where that promised a gain, the best other state lies 0.4 meV per magnetic atom higher. The atoms that count as magnetic here are 4/5 of the Rh."]}}